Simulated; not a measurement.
{"formula": "Sr2LaInN", "space_group": "P4/mmm", "property": "electric field gradients and quadrupole couplings", "method": {"name": "r²SCAN+rVV10", "program": "dft", "known_error": "In our tests on 74 crystals, none a known magnet or with a U, 83 quadrupole couplings lay typically 10% from the measured ones, but small ones can be far off, and in four salts with nearly degenerate d orbitals Fe's Mössbauer splittings were mostly 1.6 to 3 times too large."}, "notes": ["The gradients are for atoms at rest. Vzz is the tensor's principal value of largest size. A coupling is the size of eQVzz/h, for the isotope's tabulated quadrupole moment Q (Stone, IAEA, INDC(NDS)-0833, 2021).", "Spin–orbit coupling is left out, which can move the gradients at and beside In. In our tests it moved some heavy elements' by next to nothing, and Bi's in Bi₂Se₃ by over half.", "The gradients are those of the magnetic state, whose order, uneven filling of the orbitals or slight distortion can give a site a gradient or an asymmetry that the structure's symmetry forbids. Where it makes a site's atoms differ, the largest is given. An NQR line leaves out the hyperfine field of that order, which would split it."], "caution": "Some of these results are doubtful; see the notes after them.", "values": {"sites": {"Sr": {"Vzz_1e21_V_per_m2": -11.3, "asymmetry": 0.09, "isotope": "87Sr", "quadrupole_coupling_size_MHz": 83.2, "highest_NQR_line_MHz": 13.9}, "La": {"Vzz_1e21_V_per_m2": -40.8, "asymmetry": 0.0, "isotope": "139La", "quadrupole_coupling_size_MHz": 203, "highest_NQR_line_MHz": 43.6}, "In": {"Vzz_1e21_V_per_m2": 16.3, "asymmetry": 0.0, "Vzz_axis": "along c", "isotope": "115In", "quadrupole_coupling_size_MHz": 304, "highest_NQR_line_MHz": 50.7}, "N": {"Vzz_1e21_V_per_m2": -4.08, "asymmetry": 0.0, "isotope": "14N", "quadrupole_coupling_size_MHz": 2.02, "highest_NQR_line_MHz": 1.51}}}, "structure": {"cell": {"a": 5.362, "c": 4.918}, "sites": [["Sr", "2e", 0, 0.5, 0.5], ["La", "1a", 0, 0, 0], ["In", "1c", 0.5, 0.5, 0], ["N", "1b", 0, 0, 0.5]], "relaxed_in": "r²SCAN+rVV10", "starting_structure": "a calculated one from the Alexandria database"}, "ground_state": {"method": "r²SCAN+rVV10", "program": "dft", "energy_above_hull_meV_per_atom": 59, "magnetic_order": "antiferromagnetic"}, "notes_on_the_results": {"notes": ["By Löwdin's projections, In's p orbital along the axis of Vzz holds 0.67 electrons, and the two across it 0.90 each on average. These counts move charge from anions to cations, so they compare only between sites with like neighbours, and to about 0.03 electron. In our tests such counts followed large changes of a gradient, but not always those of about 10%.", "At Sr, La and N, a coarser mesh of k-points may change the gradient by up to a quarter, or by 0.04 × 10²¹ V/m² where it is small.", "The remaining notes are on the crystal's structure and ground state.", "Only some starts reach its moments, and DFT often gives such a metal moments that the real one lacks, so this one's may not be real."]}, "run_times": {"this_property": ["r²SCAN+rVV10 single point with electric field gradients, 2 runs (10 atoms, spin-polarised): 47 s (648 k-points) and 89 s (1,440 k-points) on 16 vCPUs (AMD EPYC).", "r²SCAN+rVV10 single point (10 atoms, 300 k-points, spin-polarised): 33 s on 16 vCPUs (AMD EPYC).", "Together these used 45 vCPU-minutes."]}}